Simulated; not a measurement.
{"formula": "ZrV2Ga2", "space_group": "I4/mmm", "property": "Bader charges", "method": {"name": "r²SCAN, with Bader's analysis of the density", "program": "our DFT code", "known_error": "In our tests on over 100 crystals, our DFT code's and VASP's mean charges of an element differed by 0.01 e in the median, and by about 0.3 e at most, in perchlorates, where our DFT code's match a calculation with all the electrons."}, "notes": ["A Bader charge is not an oxidation state: in a salt it's usually smaller, and in an alloy it also counts how the atoms share the space.", "Our own script averages the atoms' charges, and gives any maximum of the density on a bond between two like atoms of a non-metal or metalloid to those atoms.", "Electrons between the atoms, as in an electride, count as an atom's unless the density has a maximum there."], "caution": "The crystal's structure or ground state is in some doubt; see the notes after the results.", "structure": {"cell": {"a": 3.705, "c": 11.886}, "sites": [["Zr", "2a", 0, 0, 0], ["V", "4d", 0, 0.5, 0.25], ["Ga", "4e", 0, 0, 0.3996]], "relaxed_in": "r²SCAN", "starting_structure": "a calculated one from the Alexandria database"}, "values": {"mean_charges_e": {"Zr": 1.47, "V": 0.5, "Ga": -1.23}, "mean_basin_volumes_Å3": {"Zr": 15.4, "V": 13.4, "Ga": 19.7}}, "ground_state": {"method": "r²SCAN", "program": "our DFT code", "energy_above_hull_meV_per_atom": 62, "magnetic_order": "antiferromagnetic"}, "notes_on_the_results": {"notes": ["The remaining notes are on the crystal's structure and ground state.", "Only some starts reach its moments, and DFT often gives such a metal moments that the real one lacks, so this one's may not be real."]}, "run_times": {"this_property": ["Our DFT code, r²SCAN single point with Bader charges (5 atoms, 1,125 k-points, spin-polarised): 64 s on 4 vCPUs (AMD EPYC)."]}}